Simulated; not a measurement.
{"formula": "KCrUO6(NO3)", "space_group": "P2_1/c", "property": "Bader charges", "method": {"name": "r²SCAN, with Bader's analysis of the density", "program": "our DFT code", "known_error": "In our tests on over 100 crystals, our DFT code's and VASP's mean charges of an element differed by 0.01 e in the median, and by about 0.3 e at most, in perchlorates, where our DFT code's match a calculation with all the electrons."}, "notes": ["Sites are numbered by element in the order of the structure's list, and are given only where an element's atoms differ by 0.05 e or more.", "A Bader charge is not an oxidation state: in a salt it's usually smaller, and in an alloy it also counts how the atoms share the space.", "Our own script averages the atoms' charges, and gives any maximum of the density on a bond between two like atoms of a non-metal or metalloid to those atoms.", "The values leave out spin–orbit coupling.", "The remaining notes are on the crystal's structure and ground state.", "Where empty 5f levels set the gap, that in r²SCAN can be far narrower than a hybrid functional's, and we haven't tested it against measurement.", "With spin–orbit coupling a gap in r²SCAN is usually too narrow, so it needn't be nearer the real one than the gap without."], "caution": "The crystal's structure or ground state is in some doubt; see the notes after the results.", "structure": {"cell": {"a": 10.026, "b": 7.225, "c": 14.292, "beta": 125.16}, "sites": [["K", "4e", 0.1831, 0.0545, 0.1849], ["Cr", "4e", 0.3618, 0.5681, 0.312], ["U", "4e", 0.3149, 0.7038, 0.0389], ["N", "4e", 0.1223, 0.133, 0.4229], ["O", "4e", 0.0362, 0.235, 0.8719], ["O", "4e", 0.1278, 0.6703, 0.4731], ["O", "4e", 0.1702, 0.0231, 0.378], ["O", "4e", 0.1714, 0.0929, 0.5249], ["O", "4e", 0.2321, 0.0933, 0.7666], ["O", "4e", 0.3218, 0.6972, 0.2021], ["O", "4e", 0.3529, 0.6993, 0.4029], ["O", "4e", 0.4529, 0.5232, 0.624], ["O", "4e", 0.4984, 0.0778, 0.3885]], "relaxed_in": "r²SCAN", "starting_structure": "a calculated one from the Materials Project"}, "values": {"mean_charges_e": {"K": 0.92, "Cr": 2.22, "U": 3.09, "N": 0.9, "O": -0.79}, "charges_of_unlike_sites_e": {"O1": -0.48, "O2": -0.94, "O3": -0.59, "O4": -0.58, "O5": -0.74, "O6": -0.97, "O7": -0.94, "O8": -0.97, "O9": -0.91}, "mean_basin_volumes_Å3": {"K": 20.6, "Cr": 7.3, "U": 14.7, "N": 6.1, "O": 17.4}}, "ground_state": {"method": "r²SCAN", "program": "our DFT code", "energy_above_hull_meV_per_atom": 0, "magnetic_order": "none"}, "notes_on_the_results": {"notes": ["The basins leave out 3% of the cell, where the density is under 0.001 electrons per bohr³.", "The remaining notes are on the crystal's structure and ground state.", "The ground state's band edges weren't searched for again with spin–orbit coupling, so its gap with that may be too wide."]}, "run_times": {"this_property": ["Our DFT code, r²SCAN single point with Bader charges (52 atoms, 54 k-points): 80 s on 16 vCPUs (AMD EPYC)."]}}